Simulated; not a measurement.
{"formula": "Cs2Bi2MnS5", "space_group": "Pnma", "property": "surface energy and band edges", "of": {"face": "(0 0 1)", "terminations": ["half a plane of Bi, with S at 0.86 Å beneath it as cut", "half a plane of Bi, with S at 0.77 Å beneath it as cut"]}, "method": {"name": "r²SCAN+rVV10 on a slab", "program": "dft"}, "notes": ["The cut leaves half of one plane on each side, and a face that ends in a whole plane can have very different values.", "The cut breaks 6.1 Bi–S (2.74 to 2.98 Å), 4.6 Cs–S (3.41 to 3.52 Å) and 1.5 Mn–S (2.42 Å) bonds per nm², for the two new faces together.", "The slab's two sides differ, so its energy and stress are their means, and any pair of numbers is in the order of the terminations.", "The slab is bare and stoichiometric. A learned potential (PET-OMat) chose its cut.", "The values leave out spin–orbit coupling.", "The remaining notes are on the crystal's structure and ground state.", "Without spin–orbit coupling, the gap in r²SCAN+rVV10 of a compound of Pb, Bi or Po can be far wider than the real one, as it is in PbTe and Bi₂Te₃.", "With spin–orbit coupling a gap in r²SCAN+rVV10 is usually too narrow, so it needn't be nearer the real one than the gap without.", "r²SCAN+rVV10 can choose the wrong magnetic order, or give one to a crystal that really has none."], "caution": "Some of these results are doubtful; see the notes after them.", "structure": {"cell": {"a": 15.835, "b": 4.121, "c": 18.28}, "sites": [["Cs", "4c", 0.0069, 0.25, 0.1233], ["Cs", "4c", 0.4626, 0.25, 0.8831], ["Bi", "4c", 0.2529, 0.25, 0.5169], ["Bi", "4c", 0.2923, 0.25, 0.1973], ["Mn", "4c", 0.2083, 0.25, 0.8549], ["S", "4c", 0.1067, 0.25, 0.7557], ["S", "4c", 0.139, 0.25, 0.9722], ["S", "4c", 0.2123, 0.25, 0.3446], ["S", "4c", 0.3186, 0.25, 0.6491], ["S", "4c", 0.3652, 0.25, 0.0616]], "relaxed_in": "r²SCAN+rVV10", "starting_structure": "a calculated one from the Materials Project", "slab": {"atoms": 160, "thickness_A": 36.6, "surface_cell": {"a": 8.24, "b": 16.36, "gamma": 75.4}}}, "values": {"mean_surface_energy_J_per_m2": null, "ionisation_energy_eV": null, "electron_affinity_eV": null}, "ground_state": {"method": "r²SCAN+rVV10", "program": "dft", "energy_above_hull_meV_per_atom": 1, "magnetic_order": "antiferromagnetic"}, "notes_on_the_results": {"notes": ["As cut, the slab has an electric field inside, from a polar cut or from charge that passes between its sides, and it wasn't relaxed. Another termination of this face needn't have one. Such a field tilts a slab's levels, and makes its energy depend on its thickness. So its figures are unreliable, and none is given as a value.", "The remaining notes are on the crystal's structure and ground state.", "The ground state's band edges weren't searched for again with spin–orbit coupling, so its gap with that may be too wide."], "on_the_method": {"known_error": "None applies, since it gives no value."}}, "run_times": {"this_property": ["The learned potential PET-OMat, first guess at the structure, which DFT may not use (80 atoms): 10 s on 4 vCPUs (Intel Xeon).", "The learned potential PET-OMat, screening and relaxations of candidate slabs, 4 runs: from 2.0 min (at most 96 atoms, 1 face) to 8.8 min (at most 200 atoms, 3 faces) on 16 vCPUs, summing to 17 min.", "r²SCAN+rVV10 relaxation in a fixed cell, 6 runs (spin-polarised, cell with vacuum): from 1.8 min (80 atoms, 2 k-points, 7 steps) to 11 min (80 atoms, 15 k-points, 7 steps) on 16 vCPUs (Intel Xeon), summing to 28 min.", "r²SCAN+rVV10 relaxation in a fixed cell (160 atoms, 15 k-points, spin-polarised, cell with vacuum, 9 steps): 17 min on 32 vCPUs (Intel Xeon).", "r²SCAN+rVV10 single point, 11 runs (spin-polarised): from 49 s (80 atoms, 9 k-points) to 7.9 min (80 atoms, 112 k-points) on 16 vCPUs (Intel Xeon), summing to 37 min.", "r²SCAN+rVV10 single point, 5 runs (160 atoms, spin-polarised, cell with vacuum): from 13 min to 64 min (both of those: 28 k-points) on 32 vCPUs (Intel Xeon), summing to 3.0 h.", "r²SCAN+rVV10 single point with band energies, 4 runs (spin-polarised): from 46 s (80 atoms, 3 k-points, bands at 1 k-point) to 13 min (160 atoms, 3 k-points, bands at 11 k-points, cell with vacuum) on 16 vCPUs (Intel Xeon), summing to 26 min.", "HSE06 single point with band energies (80 atoms, 3 k-points, bands at 2 k-points, spin-polarised): 4.0 min on 32 vCPUs (AMD EPYC).", "HSE06 single point, 2 runs (80 atoms, 2 k-points, spin-polarised, cell with vacuum): 5.4 to 9.6 min each on 16 vCPUs (Intel Xeon).", "Together these used 141 vCPU-hours.", "These runs were for 5 cuts of its faces together."]}}